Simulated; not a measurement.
{"formula": "Bi2S3", "space_group": "Pnma", "property": "the thermal expansion, the Grüneisen parameter, and the volume and bulk modulus when warm", "method": {"name": "quasi-harmonic phonons, starting from the crystal as relaxed in r²SCAN+rVV10", "program": "The DFT code; the learned potential PET-OMAD; the learned potential PET-MAD; the learned potential PET-OMat", "settings": {"functional": "r2SCAN", "axes": false}, "run_in": "r²SCAN+rVV10", "by_quantity": ["bulk modulus: r²SCAN+rVV10, Reuss's bound at 300 K", "Grüneisen parameter: r²SCAN+rVV10, quasi-harmonic to first order, at 300 K", "heat capacity: r²SCAN+rVV10, quasi-harmonic to first order, at constant pressure, with the electrons' part, if any, at 300 K", "linear thermal expansion: r²SCAN+rVV10, quasi-harmonic to first order, at 300 K; a mean over directions", "mean linear thermal expansion: r²SCAN+rVV10, quasi-harmonic to first order; a mean over directions"], "in_general": "Phonons at a few wavevectors are calculated with the crystal pulled and pushed, after relaxing it in the chosen functional. Grüneisen's relation gives the expansion, at the volume of 0 K. Further anharmonicity and magnetic disorder are left out. For 50 simple crystals at 300 K, PBEsol and r²SCAN were typically 5–10% off measurement, and one time in ten a quarter off (Adachi, 2009; Corruccini and Gniewek, 1961; others). The DFT code gives the forces and stresses. Our own scripts take the compliance and the phonons by finite differences, and sum over the modes. Learned potentials, on structures that they relaxed, usually guide the choice of wavevectors and swelling.", "caveats": ["Learned potentials only chose its wavevectors and screened its stability.", "Here the full approximation takes each frequency as a straight line in the strain. In our test on seven cubic crystals, a fifth to a third of its rise over the first-order value came from that simplification.", "This first-order formula was chosen here over the full quasi-harmonic one because it matched measured expansions better, and this crystal may have been among those compared."]}, "caution": "Some of these results are doubtful; see the notes after them.", "structure": {"cell": {"a": 11.361, "b": 3.987, "c": 11.076}, "sites": [["Bi", "4c", 0.0132, 0.25, 0.1742], ["Bi", "4c", 0.3393, 0.25, 0.9672], ["S", "4c", 0.0491, 0.25, 0.6286], ["S", "4c", 0.2141, 0.25, 0.3067], ["S", "4c", 0.3784, 0.25, 0.5573]], "relaxed_in": "r²SCAN+rVV10", "starting_structure": "a measured one from the Crystallography Open Database"}, "values": {"mean_linear_thermal_expansion_at_300_K_by_r²SCAN+rVV10_in_10⁻⁶/K": 12.6, "mean_linear_thermal_expansion_from_300_to_1000_K_by_r²SCAN+rVV10_in_10⁻⁶/K": 12.8, "mean_Grüneisen_parameter_at_300_K_by_r²SCAN+rVV10": 0.81, "thermal_pressure_coefficient_at_300_K_by_r²SCAN+rVV10_in_MPa/K": 1.25, "Reuss_bulk_modulus_at_300_K_by_r²SCAN+rVV10_in_GPa": "30.5 (and 34.1 at 0 K without vibrations)", "heat_capacity_at_constant_pressure_at_300_K_by_r²SCAN+rVV10_in_J/(K·mol_of_atoms)": 23.7, "volume_at_300_K_with_vibrations_by_r²SCAN+rVV10_in_Å³_per_atom": "25.39 (and 25.09 without them)", "mean_linear_thermal_expansion_at_300_K_in_the_full_quasi-harmonic_approximation_by_r²SCAN+rVV10_in_10⁻⁶/K": null, "share_of_the_positive_part_of_the_expansion_at_300_K_that_modes_with_a_negative_Grüneisen_parameter_cancel_by_r²SCAN+rVV10_in_%": 1}, "notes_on_the_results": {"notes": ["Thermal expansion, quasi-harmonic to first order, in the DFT code with r²SCAN+rVV10. The phonons are frozen waves at the 8 distinct wavevectors of a superlattice 16.5 Å across, in supercells of up to 120 atoms, with the crystal pulled and pushed by up to 0.8%. The modes that bend and part the layers lie in a small part of the zone, so our own scripts interpolate the force constants to a dense mesh, leaving out the long-range field of any polar mode. A superlattice 13.7 Å across was passed over, since some of its modes change too steeply with strain. As a check, a set that samples the zone more coarsely (the 2 distinct wavevectors of a superlattice 11.1 Å across, in supercells of up to 60 atoms) gives a mean coefficient of 11.8 × 10⁻⁶/K and a mean Grüneisen parameter of 0.76.", "At 300 K the mean linear coefficient is 12.6 × 10⁻⁶/K. The mean coefficient is 10.5 at 100 K, 12.2 at 200 K, 12.7 at 400 K, 12.8 at 500 K, 12.9 at 700 K, 12.9 at 1000 K and 12.9 at 1300 K, and averages 12.8 from 300 to 1000 K. The modes and the stiffness are kept as at 0 K, so a real crystal's coefficient usually rises further when hot.", "At 300 K the coefficient is the mean Grüneisen parameter, 0.81, times the heat capacity, 1.55 J/(K cm³), over three times the bulk modulus, 33.2 GPa by Reuss's bound, all at the volume that zero-point motion gives at 0 K. The first two multiply to the thermal pressure coefficient, by which the pressure rises at fixed volume: 1.25 MPa/K. The full quasi-harmonic approximation, which lets the crystal soften as it swells, gives 14.5 × 10⁻⁶/K, which differs by over 15%, and so isn't counted as a result. In our test on alkali halides it was, in PBEsol, 30 to 60% above measurement, and in r²SCAN 10 to 25%, while the first-order value was within 10% in both. Here the full approximation takes each frequency as a straight line in the strain. In our test on seven cubic crystals, a fifth to a third of its rise over the first-order value came from that simplification.", "The lowest third of the modes, at 54 cm⁻¹ on average and with 92% of their kinetic energy on Bi, have a Grüneisen parameter of 1.32, and add 7.2 × 10⁻⁶/K to the mean coefficient. For the middle third (77% on S, and so perhaps on both sides of a gap in the spectrum) those are 0.83 and 4.3, and for the highest (252 cm⁻¹, 95% on S) 0.21 and 1.0. In the coarser set of wavevectors the parameters differ from these by up to 0.16, and the frequencies by up to 2%. Modes with a negative Grüneisen parameter cancel under 1% of what the rest adds. In the coarser set that share is 2%.", "Zero-point motion changes the static crystal's volume by +0.28%, and warming to 300 K by a further +0.92%, which makes 25.39 Å³ per atom. That takes the bulk modulus from the static crystal's 34.1 GPa to 30.5. The heat capacity at 300 K is 23.5 J/(K·mol of atoms) at constant volume, and 23.7 at constant pressure.", "The calculated modes' frequencies follow, in cm⁻¹ at the volume of 0 K, with each one's Grüneisen parameter under an even pressure in brackets. At Γ: 19 (7.83), 29 (0.99), 33 (1.23), 34 (1.22), 36 (1.26), 42 (0.89), 45 (1.91), 46 (1.70), 46 (1.05), 51 (1.49), 52 (1.57), 56 (4.30), 59 (−0.25), 61 (2.50), 75 (−0.07), 77 (1.74), 79 (1.59), 84 (2.45), 88 (0.72), 99 (0.78), 105 (1.49), 106 (1.15), 116 (0.85), 120 (1.95), 133 (1.70), 173 (0.65), 179 (1.44), 180 (1.59), 182 (0.88), 190 (0.42), 190 (−0.16), 192 (1.32), 192 (0.87), 200 (0.23), 205 (0.34), 205 (0.35), 210 (0.33), 217 (0.43), 217 (0.54), 222 (−0.39), 223 (−0.23), 226 (−0.43), 230 (0.60), 231 (0.61), 242 (0.02), 243 (0.48), 244 (0.20), 245 (0.20), 261 (0.15), 267 (−0.16), 273 (−0.01), 273 (0.07), 280 (0.24), 281 (0.15), 287 (0.27), 289 (0.15), 305 (0.17). At q = (0, 0, 1/2): 2 × 25 (2.25), 2 × 27 (1.38), 2 × 34 (1.39), 2 × 39 (3.29), 2 × 41 (2.09), 2 × 41 (1.36), 2 × 51 (1.32), 2 × 54 (1.29), 2 × 63 (1.96), 2 × 78 (1.65), 2 × 90 (0.52), 2 × 110 (0.90), 2 × 113 (1.66), 2 × 155 (1.30), 2 × 176 (0.70), 2 × 181 (0.86), 2 × 191 (0.87), 2 × 194 (0.24), 2 × 202 (0.76), 2 × 213 (0.46), 2 × 221 (0.48), 2 × 228 (−0.13), 2 × 228 (0.58), 2 × 238 (0.17), 2 × 247 (0.00), 2 × 264 (0.23), 2 × 269 (−0.15), 2 × 277 (0.14), 2 × 285 (0.24), 2 × 298 (0.17). At q = (1/2, 1/6, 0): 2 × 29 (2.38), 2 × 34 (1.69), 2 × 39 (0.98), 2 × 45 (1.11), 2 × 51 (0.77), 2 × 53 (1.01), 2 × 61 (1.99), 2 × 62 (1.48), 2 × 65 (1.38), 2 × 79 (1.74), 2 × 82 (1.10), 2 × 101 (0.91), 2 × 128 (1.27), 2 × 150 (1.27), 2 × 164 (0.91), 2 × 180 (0.75), 2 × 183 (1.02), 2 × 190 (0.78), 2 × 206 (0.30), 2 × 211 (−0.15), 2 × 218 (−0.12), 2 × 228 (0.32), 2 × 235 (0.26), 2 × 239 (0.52), 2 × 247 (0.21), 2 × 258 (0.41), 2 × 264 (0.04), 2 × 271 (−0.01), 2 × 286 (0.27), 2 × 294 (0.06). At q = (1/2, 1/6, 1/2): 2 × 33 (1.69), 2 × 33 (1.68), 2 × 36 (2.67), 2 × 44 (0.47), 2 × 50 (0.52), 2 × 55 (0.96), 2 × 61 (1.73), 2 × 65 (1.52), 2 × 71 (1.20), 2 × 73 (1.42), 2 × 90 (0.78), 2 × 92 (1.76), 2 × 125 (1.52), 2 × 135 (0.97), 2 × 174 (0.78), 2 × 174 (1.36), 2 × 185 (0.64), 2 × 191 (0.89), 2 × 207 (0.33), 2 × 216 (−0.26), 2 × 221 (0.00), 2 × 227 (0.21), 2 × 233 (0.40), 2 × 237 (0.47), 2 × 250 (0.15), 2 × 255 (0.37), 2 × 266 (0.15), 2 × 271 (−0.04), 2 × 287 (0.31), 2 × 293 (0.04). At q = (0, 1/3, 0): 38 (0.79), 40 (1.65), 44 (1.11), 45 (0.40), 45 (1.11), 49 (1.36), 50 (1.00), 50 (0.32), 53 (1.01), 57 (0.94), 59 (0.19), 60 (0.91), 60 (0.08), 64 (2.52), 64 (0.86), 66 (0.75), 82 (0.51), 85 (0.99), 90 (1.05), 91 (1.51), 93 (0.65), 95 (0.55), 97 (0.85), 102 (0.80), 120 (1.51), 120 (2.01), 150 (0.86), 152 (0.84), 162 (1.27), 165 (1.25), 167 (1.65), 170 (1.54), 181 (0.26), 190 (0.60), 192 (0.21), 199 (0.00), 200 (0.78), 211 (0.32), 214 (0.25), 218 (0.21), 220 (−0.14), 222 (0.44), 224 (0.41), 227 (0.44), 231 (0.27), 235 (0.36), 236 (0.05), 237 (0.43), 242 (0.44), 245 (0.27), 247 (0.22), 247 (0.43), 263 (0.03), 265 (0.08), 265 (−0.07), 273 (0.06), 280 (0.08), 282 (0.16), 283 (0.01), 285 (0.35). At q = (0, 1/3, 1/2): 2 × 38 (1.28), 2 × 42 (1.08), 2 × 47 (1.22), 2 × 48 (0.61), 2 × 56 (0.89), 2 × 57 (0.93), 2 × 65 (0.84), 2 × 75 (1.18), 2 × 81 (0.91), 2 × 83 (0.78), 2 × 95 (0.69), 2 × 98 (0.94), 2 × 136 (1.52), 2 × 142 (1.45), 2 × 158 (0.95), 2 × 172 (1.33), 2 × 186 (0.80), 2 × 195 (0.69), 2 × 204 (−0.07), 2 × 219 (0.04), 2 × 224 (0.31), 2 × 227 (0.20), 2 × 228 (0.33), 2 × 231 (0.26), 2 × 242 (0.33), 2 × 249 (0.35), 2 × 264 (0.03), 2 × 272 (0.09), 2 × 280 (0.14), 2 × 285 (0.18). At q = (1/2, 1/2, 0): 4 × 44 (1.41), 4 × 50 (1.11), 4 × 54 (0.90), 4 × 62 (0.65), 4 × 86 (0.71), 4 × 104 (0.77), 4 × 138 (1.02), 4 × 166 (1.23), 4 × 191 (0.58), 4 × 213 (0.08), 4 × 222 (0.54), 4 × 231 (0.27), 4 × 244 (0.41), 4 × 268 (0.07), 4 × 279 (0.12). At q = (1/2, 1/2, 1/2): 4 × 46 (1.18), 4 × 51 (0.75), 4 × 54 (0.63), 4 × 66 (0.90), 4 × 85 (0.66), 4 × 103 (0.93), 4 × 142 (1.09), 4 × 168 (1.45), 4 × 196 (0.38), 4 × 210 (0.21), 4 × 220 (0.40), 4 × 224 (0.27), 4 × 247 (0.38), 4 × 270 (0.10), 4 × 278 (0.12). Here q is in the reciprocal axes of the conventional cell.", "In DFT the crystal is stable at the wavevectors that were calculated, at the volume that it has at rest. It is stable throughout the zone in the learned potential PET-OMAD, on a structure that the potential relaxed and DFT didn't. But in the learned potentials PET-MAD and PET-OMat, which relax the structure in place of DFT, the crystal has imaginary modes of 13i and 13i cm⁻¹ at rest or under a slight strain. None of the distortions that DFT tried, frozen in with nothing relaxed, lowers its energy noticeably. If it has a very soft mode after all, DFT's wavevectors miss what that adds. Left out are defects, melting and other changes of phase, and any anharmonicity beyond the modes' shift with strain. In our test in r²SCAN+rVV10 on four simple layered crystals, none of them a halide, the mean coefficient was up to 15% off the measured one, and an axis's up to a third."], "on_the_method": {"caveats": ["In DFT the crystal is stable at the wavevectors that were calculated, at the volume that it has at rest. It is stable throughout the zone in the learned potential PET-OMAD, on a structure that the potential relaxed and DFT didn't. But in the learned potentials PET-MAD and PET-OMat, which relax the structure in place of DFT, the crystal has imaginary modes of 13i and 13i cm⁻¹ at rest or under a slight strain.", "The full quasi-harmonic approximation, which lets the crystal soften as it swells and here, as a simplification, takes each frequency as a straight line in the strain, gives 14.5 × 10⁻⁶/K, which differs by over 15%, and so isn't counted as a result. In our test on alkali halides it was, in PBEsol, 30 to 60% above measurement, and in r²SCAN 10 to 25%, while the first-order value was within 10% in both.", "None of the distortions that DFT tried, frozen in with nothing relaxed, lowers its energy noticeably. If it has a very soft mode after all, DFT's wavevectors miss what that adds. Left out are defects, melting and other changes of phase, and any anharmonicity beyond the modes' shift with strain. In our test in r²SCAN+rVV10 on four simple layered crystals, none of them a halide, the mean coefficient was up to 15% off the measured one, and an axis's up to a third."]}}, "run_times": {"this_calculation": ["The learned potential PET-OMAD, relaxation, and quasi-harmonic phonons in supercells (20-atom unit cell): 76 s on 4 vCPUs (AMD EPYC).", "The learned potential PET-MAD, relaxation, and quasi-harmonic phonons in supercells (20-atom unit cell): 94 s on 4 vCPUs (AMD EPYC).", "The learned potential PET-OMat, relaxation, and quasi-harmonic phonons in supercells (20-atom unit cell): 74 s on 4 vCPUs (AMD EPYC).", "The learned potential PET-MAD, search for soft phonons and shears in small supercells, with nothing relaxed (20-atom unit cell, 8 irreducible q-points): 39 s on 4 vCPUs (AMD EPYC).", "The learned potential PET-OMat, search for soft phonons and shears in small supercells, with nothing relaxed (20-atom unit cell, 8 irreducible q-points): 28 s on 4 vCPUs (AMD EPYC).", "r²SCAN+rVV10 single point, 2 runs (40 atoms, 10 k-points): 72 s to 1.9 min each on 4 vCPUs (AMD EPYC).", "r²SCAN+rVV10 single point, 270 runs: from 9 s (20 atoms, 90 k-points) to 34 min (120 atoms, 12 k-points) on 16 vCPUs, summing to 25 h.", "Together these used 408 vCPU-hours."]}}